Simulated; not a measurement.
{"formula": "MoSi2", "space_group": "P6_222", "property": "point defect", "of": {"defect": "P on Si's site"}, "method": {"name": "r²SCAN supercell at one k-point, searched from several starting structures in PBEsol, corrected for its size, and set against HSE06's band edges, with the energies of the states that are stable or nearly so from a larger supercell of 162 atoms", "program": "VASP 6.6.1, with our DFT code for the band edges and the permittivity, and pydefect 0.10.1 for the correction", "known_error": "Twenty donors' levels were 0.15 eV from measured ones on average, but the seven deeper than 0.1 eV were 0.4 off and the worst 1.4; formation energies were 0.5 eV off for Schottky and Frenkel pairs, nearly all in halides, and a like calculation of neutral oxygen vacancies was 0.8 eV off; those tests had no larger supercell."}, "notes": ["Charges from +1 to −1 were calculated, in a supercell of 72 atoms whose images lie 10.3 Å apart. There, at one mean-value k-point, away from Γ, VASP relaxed 13 defect structures with PBEsol, and then, with r²SCAN, the best at each charge that the defect held. A relaxation stops, often at its first step in the second functional, once it is predicted to gain under 4 meV more in the first or 8 meV in the second, and that gain is counted. One that runs out of steps may have up to 50 meV left. The size correction (after Kumagai and Oba) uses a static permittivity of 47 to 55 by axis.", "A DX centre isn't ruled out, since the search has missed that deep state of charge −1 in other such donors. Only the nearest neighbours are listed, so longer bonds may be left out.", "The remaining notes are on the crystal's structure and ground state.", "A real form can lie above another if it is made at high pressure or temperature. DFT can also misrank two forms, as r²SCAN puts rutile above anatase, and hcp Co above bcc.", "In an intermetallic compound, boride, carbide or silicide of a transition metal, the gap in r²SCAN can be too wide as well as too narrow."], "structure": {"cell": {"a": 4.584, "c": 6.576}, "sites": [["Mo", "3c", 0.5, 0, 0], ["Si", "6i", 0.1639, 0.3278, 0]], "relaxed_in": "r²SCAN", "starting_structure": "a calculated one from the Materials Project"}, "values": {"host_band_gap_eV": 0.54, "stable_charges": [1, 0], "transition_levels": [{"charges": "+1/0", "above_valence_band_eV": 0.54, "below_conduction_band_eV": 0.0, "kind": "shallow donor"}], "formation_energy_with_fermi_level_at_valence_band_top_eV": {"+1": 0.88, "0": 1.42}, "formation_energy_with_fermi_level_in_mid_gap_eV": 1.15, "growth_for_these_energies": {"favours_the_defect": "most", "chemical_potentials_from_elements_at_0_K_eV": {"P": -0.28, "Si": -0.09}, "in_equilibrium_with": ["solid MoP from the Materials Project", "solid SiP from the Materials Project"]}}, "ground_state": {"method": "r²SCAN", "program": "our DFT code", "energy_above_hull_meV_per_atom": 30, "magnetic_order": "none"}, "notes_on_the_results": {"notes": ["Aligned by the mean electrostatic potential, HSE06's valence-band top lies 0.21 eV below r²SCAN's, and its conduction-band bottom 0.17 eV above r²SCAN's, whose gap is 0.16 eV with the supercell's settings. Unless it is said below, a deep level stays put while those edges move, so its depth changes by that edge's shift.", "With r²SCAN, VASP also relaxed the states that are stable or nearly so in a larger supercell, of 162 atoms whose images lie 13.2 Å apart, and corrected them likewise. That changed their energies by −0.01 eV at +1. The results include those changes, while the structures and any other state's energy are the first cell's. Counting from the valence-band top, the first cell alone gave (+1/0) shallow, under 0.01 eV from the conduction-band bottom by a hydrogen-like model.", "The level (+1/0) is shallow: no deeper state of its electron was found by a search that began in PBEsol, and a hydrogen-like model with a calculated band mass of 0.42 free-electron masses binds it by under 0.01 eV.", "At a charge of +1, it has 5 Mo at 2.52 to 2.65 Å and 5 Si at 2.56 to 2.72 Å, where Si had 5 Si at 2.55 to 2.67 Å and 5 Mo at 2.57 to 2.67 Å.", "The remaining notes are on the crystal's structure and ground state.", "The crystal lies 30 meV per atom above another structure of this formula, a measured one (COD 1010282) in space group I4/mmm."]}, "run_times": {"this_property": ["Our DFT code, r²SCAN single point (9 atoms, 100 k-points): 3 s on 4 vCPUs (Intel Xeon 6975P-C).", "Our DFT code, HSE06 single point with band energies (9 atoms, 144 k-points, bands at 1 k-point): 24 s on 16 vCPUs (AMD EPYC).", "Our DFT code, r²SCAN single point with band energies (9 atoms, 245 k-points, bands at 4 k-points): 6 s on 4 vCPUs (AMD EPYC).", "Our DFT code, r²SCAN DFPT Γ-point phonons, permittivity and Born charges with their ground state (9 atoms, 384 k-points, 1,152-point k-mesh for the density and further k-points of its own for the field's response): 2.8 min on 4 vCPUs (Intel Xeon Platinum 8488C).", "pydefect, finite-size charge corrections, 13 runs: 1 to 2 s each on 4 vCPUs (AMD EPYC), summing to 24 s.", "Its runs, timed or not, include those on the perfect crystal, and any on an element, but not those behind its hull of competing phases."]}}